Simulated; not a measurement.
{"material": "amorphous SiO₂/largely crystalline HfO₂ with an oxide layer of 50% Ce and 50% Ga", "family": "dipole layers between amorphous silica and largely crystalline hafnia", "design": {"dopant": "Ce", "codopant": "Ga", "share": 50}, "added_cations_1e14_per_cm2": {"Ce": 3.63, "Ga": 3.63}, "method": "Learned potentials made this structure. NEP89 quenched the two films, and PET-MAD relaxed them, and then, with every mass set to 25 u, melted the middle of the stack at 5000 K, held it at 3200 K for 4.5 ps, cooled it to 1400 K in 9 ps and then to 100 K, and relaxed it. r²SCAN at 500 eV (PAW, Γ point, dipole correction) then relaxed it for up to 12 steps, towards 0.12 eV/Å. Atoms tagged 0 stayed where the potentials put them, and those tagged 2 moved as one body. The undoped stacks' and crystalline oxides' values were calculated beforehand in the DFT code, with the same PAW files. A threshold shift is the vacuum step of a blank, which is the same stack with a layer of HfO₂, less this stack's.", "check_against_measurements": "This method missed its check: for six elements, differences between mean shifts were 0.32 V off, where 0.25 was allowed and predicting no change gives 0.44. That supports a large change's direction, and not its size. The other quantities are unchecked. No measured shift was compared for Ce. No measured shift was compared for Ga.", "limits": "There is no silicon channel, gate metal or fixed charge, and the layer was put at the interface by hand. The potentials have no explicit long-range electrostatics. PET-MAD's energies favour large dipoles more than r²SCAN's do, so it probably exaggerates differences between layers. The slab's free faces can set its gap. The melt's height is fixed by an assumed volume for each oxide, which the added thickness mostly repeats.", "note": "This is one small glass. Its step scatters from glass to glass by 0.6 to 1.2 V, depending on the layer, so only the mean of many is a prediction. A state's shares are as the DFT code divides it among the atoms, and another division would give other shares.", "zero_of_the_shifts": "The blank only adds HfO₂ to HfO₂, which should shift nothing, yet its vacuum step lies 0.26 ± 0.05 V from that of the stack with no layer, for an unknown cause. So the zero of these shifts is unsure by about that much, and those from the blank were mostly more negative than the measured ones. This layer's mean shift is negative from the blank and positive from the stack with no layer, so the calculation doesn't show which way it moves a threshold.", "threshold_shift_of_all_cells_V": {"mean": -0.253, "standard_error": 0.059, "cells": 126, "mean_from_the_stack_with_no_layer": 0.024}, "left_out_of_the_mean_because": "the gap was under 0.2 eV", "r2SCAN": {"vacuum_step_hafnia_less_silica_eV": -0.25, "slab_gap_eV": 0.072, "highest_filled_state_shares": {"O": 0.95, "Si": 0.0, "Hf": 0.05, "Ce": 0.0, "Ga": 0.0}, "lowest_empty_state_shares": {"O": 0.03, "Si": 0.0, "Hf": 0.0, "Ce": 0.96, "Ga": 0.0}, "threshold_shift_V": -1.026, "largest_force_left_eV_per_angstrom": 0.118, "dopants": {"Ce": {"effective_coordination_number": 3.86, "oxygen_bond_angstrom": 2.149, "share_of_its_oxygens_on_Si": 0.59, "share_of_its_oxygens_on_Hf": 0.47}, "Ga": {"effective_coordination_number": 4.13, "oxygen_bond_angstrom": 1.873, "share_of_its_oxygens_on_Si": 0.5, "share_of_its_oxygens_on_Hf": 0.56}}, "Si_O_Si_bridges": 39, "oxygens_on_one_Si": 18, "O_O_bonds": 0}, "structure_from_the_learned_potentials": {"cell_angstrom": [10.5, 10.5, 29.0], "elements": "O O O O O O Si O Si Si Si O O O O O Si Si Si O O O O O O Si Si Si O O O Si O O O O Si O O O O Si O O O O Si Si O O Si Si O O Si O O O O O Si Si Si Si O O O Si O O O Si O O Hf O O Hf Hf Hf O O O Hf O O O O Hf O O O Hf O O Hf O O O O Hf O Hf O O Hf O O O O O O Hf Hf Hf O Hf Hf O O O Hf Hf O Hf O O O Hf O Hf O O O O O O O O Hf Hf O O Hf Ce O O Ce Ce O O Ga O O O Ga O O O O O Ce O O Ga Ga", "tags": "0100011001001011101011011001110111101000011011110111000011000001101010102222111211211221221221212221112212222111221111111222111212112121212222111111111111111111111111", "positions_angstrom": [[2.609, 7.785, 8.282], [5.018, 10.363, 15.009], [5.663, 5.964, 8.499], [4.306, 8.141, 6.334], [8.296, 1.01, 6.17], [0.778, 6.413, 13.302], [1.402, 10.096, 11.328], [8.242, 5.737, 7.494], [5.286, 4.387, 8.433], [8.682, 0.766, 15.206], [10.488, 8.053, 6.448], [6.395, 3.799, 7.424], [5.78, 3.782, 9.834], [2.153, 3.563, 5.714], [2.555, 0.71, 14.651], [9.684, 2.877, 9.768], [2.68, 4.569, 11.176], [8.825, 5.439, 6.008], [2.941, 7.63, 9.898], [3.838, 4.085, 7.771], [5.077, 1.132, 10.391], [4.374, 8.124, 10.437], [0.274, 1.742, 6.004], [0.2, 0.394, 10.579], [9.136, 7.702, 15.342], [6.728, 1.001, 6.501], [0.624, 3.317, 6.248], [5.771, 8.434, 11.18], [8.131, 7.124, 9.471], [1.942, 8.728, 10.613], [6.477, 1.127, 8.129], [5.826, 0.128, 9.302], [2.711, 4.877, 12.743], [6.58, 9.489, 10.206], [8.851, 2.339, 14.77], [6.797, 8.0, 7.518], [0.241, 4.059, 9.341], [1.538, 8.068, 5.93], [9.853, 0.628, 8.198], [2.889, 5.972, 6.259], [6.051, 10.086, 6.077], [6.379, 6.041, 12.773], [8.128, 1.133, 10.404], [4.785, 4.361, 5.354], [5.607, 9.155, 12.598], [1.401, 3.911, 10.438], [3.884, 1.637, 11.454], [9.598, 1.204, 9.711], [9.567, 6.902, 5.71], [10.203, 5.559, 9.445], [7.646, 7.097, 15.254], [9.772, 7.133, 9.439], [9.976, 4.324, 5.678], [4.895, 9.647, 8.398], [7.15, 6.618, 8.311], [6.222, 2.207, 5.517], [3.33, 5.101, 16.11], [10.045, 7.778, 10.894], [7.487, 4.775, 5.245], [0.604, 3.731, 7.802], [3.409, 4.463, 6.237], [5.507, 8.925, 7.08], [6.265, 3.812, 5.803], [4.085, 1.163, 14.529], [6.429, 6.967, 11.432], [0.049, 7.833, 8.1], [4.55, 1.49, 12.941], [2.859, 7.511, 6.698], [4.462, 2.476, 15.345], [9.984, 9.557, 6.099], [0.887, 9.735, 12.849], [9.77, 0.587, 6.591], [8.87, 3.663, 21.741], [1.877, 8.914, 21.748], [7.12, 10.328, 22.226], [3.62, 1.268, 23.755], [0.209, 7.4, 20.247], [3.668, 0.964, 18.621], [1.991, 3.575, 19.666], [5.372, 2.415, 23.329], [5.016, 6.239, 13.604], [3.644, 2.278, 20.137], [3.626, 8.959, 23.706], [0.063, 0.503, 18.213], [0.378, 8.865, 18.025], [1.873, 6.192, 21.938], [7.123, 6.518, 23.75], [3.658, 7.611, 19.495], [7.122, 5.078, 22.225], [1.873, 3.664, 21.744], [0.209, 4.602, 20.081], [5.375, 3.661, 21.742], [3.622, 10.327, 22.23], [6.728, 10.3, 20.039], [8.872, 8.912, 21.745], [9.145, 8.47, 19.623], [0.124, 6.518, 23.753], [5.371, 0.94, 21.941], [7.122, 1.269, 23.751], [5.233, 4.757, 17.902], [0.168, 7.27, 16.788], [0.235, 10.057, 20.11], [8.871, 2.415, 23.326], [3.624, 3.71, 23.7], [10.2, 0.271, 15.746], [1.874, 7.663, 23.331], [1.873, 0.942, 21.94], [0.122, 1.27, 23.753], [3.624, 6.516, 23.751], [8.572, 4.538, 18.197], [3.656, 10.063, 20.081], [3.602, 4.861, 19.987], [0.122, 10.329, 22.229], [3.623, 5.078, 22.225], [7.157, 0.91, 18.303], [7.473, 0.621, 16.271], [5.379, 3.533, 19.647], [3.785, 6.405, 17.805], [6.842, 4.995, 20.078], [1.163, 8.261, 15.199], [7.228, 7.653, 19.836], [5.373, 7.664, 23.326], [1.872, 2.415, 23.329], [0.122, 8.96, 23.704], [5.434, 8.741, 19.637], [2.032, 0.291, 17.792], [0.444, 2.133, 19.474], [8.872, 0.939, 21.938], [1.712, 8.407, 19.602], [5.371, 8.912, 21.742], [7.203, 6.127, 18.408], [7.372, 5.824, 16.195], [5.373, 6.19, 21.936], [2.742, 2.971, 17.862], [7.12, 8.961, 23.701], [8.709, 10.095, 18.452], [7.122, 3.712, 23.703], [9.091, 2.073, 17.8], [0.119, 3.711, 23.7], [0.122, 5.079, 22.226], [8.873, 7.664, 23.33], [8.873, 6.191, 21.939], [7.659, 6.649, 13.66], [9.192, 3.269, 19.616], [9.024, 3.963, 16.184], [6.574, 8.341, 15.364], [5.226, 10.024, 17.902], [10.029, 7.798, 13.078], [2.958, 6.25, 14.368], [2.885, 6.02, 10.352], [5.65, 7.439, 17.888], [4.139, 3.515, 16.775], [3.654, 3.204, 11.113], [8.188, 10.373, 13.888], [0.044, 5.275, 16.14], [5.107, 8.898, 16.422], [7.263, 2.437, 19.692], [5.327, 2.124, 18.054], [1.786, 6.746, 17.979], [2.618, 0.676, 11.339], [6.821, 4.509, 12.441], [6.993, 2.811, 11.195], [8.944, 7.142, 18.017], [3.767, 7.697, 16.166], [1.192, 10.059, 14.801], [6.494, 9.738, 14.041]]}, "structure_after_r2SCAN": {"cell_angstrom": [10.5, 10.5, 29.0], "elements": "O O O O O O Si O Si Si Si O O O O O Si Si Si O O O O O O Si Si Si O O O Si O O O O Si O O O O Si O O O O Si Si O O Si Si O O Si O O O O O Si Si Si Si O O O Si O O O Si O O Hf O O Hf Hf Hf O O O Hf O O O O Hf O O O Hf O O Hf O O O O Hf O Hf O O Hf O O O O O O Hf Hf Hf O Hf Hf O O O Hf Hf O Hf O O O Hf O Hf O O O O O O O O Hf Hf O O Hf Ce O O Ce Ce O O Ga O O O Ga O O O O O Ce O O Ga Ga", "tags": "0100011001001011101011011001110111101000011011110111000011000001101010102222111211211221221221212221112212222111221111111222111212112121212222111111111111111111111111", "positions_angstrom": [[2.609, 7.785, 8.282], [5.083, 10.534, 14.739], [5.663, 5.964, 8.499], [4.306, 8.141, 6.334], [8.296, 1.01, 6.17], [1.206, 6.728, 12.962], [1.484, 10.238, 11.223], [8.242, 5.737, 7.494], [5.286, 4.387, 8.433], [8.786, 0.983, 14.809], [10.488, 8.053, 6.448], [6.395, 3.799, 7.424], [5.883, 3.79, 9.826], [2.153, 3.563, 5.714], [2.667, 0.999, 14.362], [9.594, 2.924, 9.714], [2.636, 4.603, 11.133], [8.825, 5.439, 6.008], [2.91, 7.676, 9.892], [3.838, 4.085, 7.771], [5.155, 1.208, 10.278], [4.338, 8.165, 10.438], [0.274, 1.742, 6.004], [0.271, 0.55, 10.522], [9.232, 7.922, 15.074], [6.728, 1.001, 6.501], [0.624, 3.317, 6.248], [5.779, 8.446, 11.102], [8.13, 7.134, 9.458], [1.935, 8.829, 10.543], [6.477, 1.127, 8.129], [5.848, 0.126, 9.266], [2.798, 4.759, 12.708], [6.613, 9.491, 10.142], [8.899, 2.536, 14.3], [6.797, 8.0, 7.518], [0.2, 4.089, 9.329], [1.538, 8.068, 5.93], [9.853, 0.628, 8.198], [2.889, 5.972, 6.259], [6.051, 10.086, 6.077], [6.538, 6.09, 12.598], [8.146, 1.117, 10.385], [4.785, 4.361, 5.354], [5.675, 9.159, 12.518], [1.293, 3.953, 10.49], [3.944, 1.773, 11.25], [9.61, 1.252, 9.676], [9.567, 6.902, 5.71], [10.171, 5.585, 9.421], [7.762, 7.281, 14.966], [9.761, 7.16, 9.414], [9.976, 4.324, 5.678], [4.895, 9.647, 8.398], [7.15, 6.618, 8.311], [6.222, 2.207, 5.517], [3.38, 5.259, 15.911], [10.05, 7.882, 10.812], [7.487, 4.775, 5.245], [0.604, 3.731, 7.802], [3.409, 4.463, 6.237], [5.507, 8.925, 7.08], [6.265, 3.812, 5.803], [4.219, 1.37, 14.274], [6.402, 6.954, 11.242], [0.049, 7.833, 8.1], [4.702, 1.697, 12.692], [2.859, 7.511, 6.698], [4.673, 2.698, 15.02], [9.984, 9.557, 6.099], [0.988, 9.956, 12.74], [9.77, 0.587, 6.591], [8.969, 3.958, 21.333], [1.976, 9.209, 21.34], [7.22, 10.623, 21.818], [3.72, 1.563, 23.347], [0.285, 7.67, 19.897], [3.736, 1.18, 18.201], [2.088, 3.794, 19.264], [5.471, 2.71, 22.921], [5.216, 6.164, 13.478], [3.756, 2.539, 19.724], [3.725, 9.254, 23.298], [0.167, 0.729, 17.793], [0.49, 9.098, 17.667], [1.972, 6.487, 21.53], [7.222, 6.814, 23.342], [3.748, 7.869, 19.178], [7.221, 5.373, 21.817], [1.972, 3.959, 21.336], [0.31, 4.839, 19.663], [5.474, 3.956, 21.334], [3.721, 10.622, 21.822], [6.848, 10.536, 19.625], [8.971, 9.207, 21.336], [9.226, 8.735, 19.259], [0.223, 6.813, 23.345], [5.47, 1.236, 21.533], [7.222, 1.564, 23.343], [5.406, 4.908, 17.54], [0.282, 7.45, 16.53], [0.328, 10.329, 19.702], [8.97, 2.71, 22.918], [3.723, 4.005, 23.292], [10.283, 0.535, 15.42], [1.974, 7.958, 22.922], [1.972, 1.237, 21.532], [0.221, 1.565, 23.345], [3.723, 6.812, 23.343], [8.697, 4.754, 17.807], [3.721, 10.327, 19.674], [3.674, 5.157, 19.469], [0.221, 10.624, 21.821], [3.722, 5.373, 21.816], [7.253, 1.11, 17.896], [7.546, 0.833, 15.839], [5.537, 3.704, 19.268], [3.862, 6.51, 17.643], [6.971, 5.209, 19.695], [1.233, 8.496, 14.968], [7.317, 7.892, 19.462], [5.472, 7.959, 22.918], [1.972, 2.71, 22.92], [0.221, 9.255, 23.296], [5.533, 8.969, 19.272], [2.124, 0.495, 17.296], [0.553, 2.377, 19.035], [8.971, 1.234, 21.53], [1.804, 8.658, 19.27], [5.47, 9.207, 21.334], [7.324, 6.341, 18.055], [7.482, 6.0, 15.875], [5.472, 6.485, 21.528], [2.825, 3.126, 17.461], [7.219, 9.256, 23.293], [8.816, 10.322, 18.012], [7.222, 4.007, 23.294], [9.194, 2.312, 17.361], [0.218, 4.006, 23.292], [0.221, 5.374, 21.818], [8.972, 7.959, 22.921], [8.972, 6.486, 21.531], [7.813, 6.81, 13.382], [9.309, 3.507, 19.238], [9.151, 4.122, 15.815], [6.687, 8.507, 15.117], [5.316, 10.208, 17.525], [10.255, 7.989, 12.97], [3.12, 6.376, 14.159], [2.812, 6.076, 10.351], [5.701, 7.592, 17.569], [4.286, 3.698, 16.456], [3.631, 3.293, 10.806], [8.304, 10.526, 13.528], [0.119, 5.512, 15.682], [5.158, 8.992, 16.127], [7.379, 2.651, 19.268], [5.426, 2.296, 17.669], [1.869, 6.91, 17.691], [2.728, 0.762, 11.159], [7.086, 4.575, 12.266], [7.099, 2.807, 11.178], [9.064, 7.349, 17.697], [3.812, 7.824, 15.855], [1.352, 10.308, 14.654], [6.614, 9.927, 13.854]]}, "run_times": ["melt and quench of 2 cells with the learned potential PET-MAD, 64 runs (166 atoms): 2,570 to 5,156 s each on 4 vCPUs (AMD EPYC, Intel Xeon).", "r²SCAN relaxation, 128 runs (166 atoms): 388 to 4,850 s each on 16 vCPUs (AMD EPYC, Intel Xeon).", "HSE06 single point, 4 runs (166 atoms): 879 to 1,239 s each on 16 vCPUs (AMD EPYC, Intel Xeon)."]}